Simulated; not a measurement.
{"formula": "LuAg(CO3)2", "space_group": "C2/c", "property": "relaxed structure and formation energy", "method": {"name": "r²SCAN", "program": "dft", "known_error": "On oxides and halides in our tests, it missed measured formation enthalpies by 0.07 eV per atom and volumes by 1% on average. Its competing phases and elements may have used any of our builds. Put on one zero, their energies agreed within 0.13 meV per atom in nine of ten, but about one magnetic run in fifty ended in another state."}, "notes": ["The hull is built from a list of measured and predicted phases of these elements, in the same method. Most of those were relaxed by a learned potential and then loosely by DFT, which in a few left the potential's cell as it was.", "In our tests the cohesive energies of 22 transition metals missed by 0.4 eV per atom on average, and a compound carries its elements' errors in proportion.", "A label such as O1 counts that element's sites, in the structure's order.", "Our list of phases has no other structure of this formula, so none was compared.", "r²SCAN puts Cu's and Ag's filled d levels too high, so such a compound's gap is typically 0.8 to 1.5 eV too narrow, and can close."], "caution": "Some of these results are doubtful; see the notes after them.", "structure": {"cell": {"a": 9.411, "b": 8.167, "c": 7.068, "beta": 119.06}, "sites": [["Ag", "4e", 0, 0.0703, 0.25], ["Lu", "4e", 0, 0.5841, 0.25], ["C", "8f", 0.2374, 0.3615, 0.2746], ["O", "8f", 0.0904, 0.3742, 0.1126], ["O", "8f", 0.1551, 0.2204, 0.7391], ["O", "8f", 0.2378, 0.0572, 0.5558]], "relaxed_in": "r²SCAN", "before_relaxation": {"source": "a guess, made by putting other elements into another crystal's structure, and relaxing or resizing it with learned potentials", "space_group": "C2/c", "cell": {"a": 8.385, "b": 9.307, "c": 6.844, "beta": 114.63}, "sites": [["Ag", "4e", 0, 0.0893, 0.25], ["Lu", "4e", 0, 0.5826, 0.25], ["C", "8f", 0.2363, 0.3597, 0.2679], ["O", "8f", 0.0868, 0.3885, 0.1085], ["O", "8f", 0.1742, 0.2466, 0.7382], ["O", "8f", 0.2202, 0.0522, 0.5729]]}}, "values": {"formation_energy_eV_per_atom": -1.921, "energy_above_hull_meV_per_atom": 0, "cohesive_energy_eV_per_atom": 5.87, "band_gap_eV": 3.56, "gap_is_direct": false, "least_direct_gap_eV": 3.58, "density_g_per_cm3": 5.64, "volume_Å3_per_atom": 11.87, "magnetic_order": "none", "dimensions_of_bonding": 3, "is_polar": false, "nearest_neighbours_Å": {"C–O": 1.25, "Lu–O": 2.19, "Ag–O": 2.23}, "neighbours": {"Ag": "6 O (2 at 2.23, 2 at 2.81 and 2 at 2.94 Å, the nearest two 174° apart) [4 more O at 3.27 to 3.31 Å]", "Lu": "8 O at 2.19 to 2.45 Å", "C": "3 O (1 at 1.25, 1 at 1.29 and 1 at 1.30 Å)", "O1": "1 C at 1.30 Å, 2 Lu at 2.30 and 2.33 Å and 1 Ag at 2.94 Å", "O2": "1 C at 1.25 Å, 1 Lu at 2.19 Å and 1 Ag at 2.81 Å", "O3": "1 C at 1.29 Å, 1 Ag at 2.23 Å and 1 Lu at 2.45 Å"}, "shortest_distances_of_other_pairs_Å": {"Ag–C": 3.08, "Ag–Ag": 3.72, "Lu–Lu": 3.79, "Ag–Lu": 3.97}, "lowest_mixture_of_other_formulas": [{"formula": "Lu2(CO3)3", "space_group": "I2_13", "share_of_atoms": 0.7, "formation_energy_eV_per_atom": -2.376, "structure_is_by_analogy": true}, {"formula": "Ag2CO3", "space_group": "P2_1/m", "share_of_atoms": 0.3, "formation_energy_eV_per_atom": -0.85, "structure_is_from": "the Materials Project"}], "energy_above_that_mixture_meV_per_atom": -3}, "notes_on_the_results": {"notes": ["DFT reaches this structure both by itself and after a learned potential has taken the relaxation's first steps. No distortion of lower symmetry was looked for, except any that an order of spins or orbitals brings, so the crystal may be unstable against one.", "The crystal's relaxation moved far from the starting structure.", "Through its 6 O, Ag shares edges with 2 Lu, and corners with 4 Lu and 6 C. Through its 8 O, Lu shares edges with 2 Ag, 2 Lu and 2 C, and corners with 4 Ag and 4 C. Through its 3 O, C shares an edge with 1 Lu, and corners with 3 Ag and 2 Lu.", "The formation energy is relative to fcc Ag, hcp Lu (ferromagnetic in r²SCAN, unlike the real metal; the moments lower that metal by about 25 meV per Lu atom), graphite and O₂ molecules.", "No moments survive from a start with parallel spins.", "The band gap is indirect, from a point near k = (0.08, 0, 0.18) to Γ. At their nearest, the two edges' k-points lie 0.22 Å⁻¹ apart. The least direct gap lies at Γ. Here k is in the reciprocal axes of the conventional cell."]}, "run_times": {"relaxation_and_ground_state": ["The learned potential PET-MAD, first guess at the structure, which DFT may not use (20 atoms): 17 s on 4 vCPUs (Intel Xeon).", "r²SCAN single point, 2 runs (20 atoms, spin-polarised): 25 s (40 k-points) and 26 s (36 k-points) on 4 vCPUs (Intel Xeon).", "r²SCAN single point (20 atoms, 175 k-points): 16 s on 16 vCPUs (Intel Xeon).", "r²SCAN relaxation, 3 runs (20 atoms): from 9 s (32 k-points, 2 steps) to 18 s (36 k-points, 7 steps) on 16 vCPUs (Intel Xeon), summing to 40 s.", "r²SCAN single point with band energies (20 atoms, 36 k-points, bands at 107 k-points): 15 s on 16 vCPUs (Intel Xeon).", "r²SCAN single point with band energies (20 atoms, 36 k-points, bands at 23 k-points): 21 s on 4 vCPUs (Intel Xeon).", "Together these used 25 vCPU-minutes."]}}